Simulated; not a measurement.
{"formula": "CaPd3Al2", "space_group": "P6/mmm", "property": "optical response and colour of a metal", "method": {"name": "r²SCAN", "program": "dft", "known_error": "In our tests on 21 metals, its reflectance near 633 nm missed the measured one by 4 percentage points in the median, but by 19 to 28 in copper, TiN and AuAl₂, and in an earlier test by 38 in VN."}, "notes": ["The spectrum is that of independent particles, without local fields or spin–orbit coupling. The free electrons' damping isn't calculated, but taken as 0.1 eV. The transitions between bands are smeared by 0.1 eV, and their lifetimes, which would smooth peaks and dips, are left out.", "A reflectance is a flat surface's at normal incidence, and the colour is that of its mirror reflection in daylight. They and ε are means over polarisations. The film is free-standing and has that mean ε, and the sunlight is AM1.5G. The sphere is far smaller than the wavelength, and a value for a range is a mean over photon energy.", "The lowest plasmon is taken as the first energy at which ε₁ rises through zero with an ε₂ under 2, or under 5 if that zero is sharp. The strongest peak of energy loss can lie far higher. Over 8 eV ε₁ often grazes zero, so the plasmon can be many eV wide, and another zero could have counted. Its energy hasn't been tested against measurement."], "values": {"unscreened_plasma_energy_of_free_electrons_eV": 5.26, "least_unscreened_plasma_energy_over_polarisations_eV": 2.66, "polarisation_of_plasmon_and_onset": "along c", "lowest_plasmon_eV": 10.64, "interband_onset_eV": null, "reflectance_percent": {"450 nm": 55, "550 nm": 71, "633 nm": 74, "650 nm": 74}, "permittivity_at_633_nm": {"ε1": -15, "ε2": 12}, "interband_ε2": {"0.5 eV": 45, "0.75 eV": 39, "1 eV": 47, "1.25 eV": 30, "1.5 eV": 20, "2 eV": 11, "3 eV": 4.3, "5 eV": 4.9}, "plasmonic_quality_−ε1/ε2_at_633_nm": 1.3, "colour_CIELAB": {"L*": 87, "a*": -2, "b*": 13, "C*": 13}, "sunlight_absorbed_by_an_opaque_piece_percent": 31, "daylight_through_a_10_nm_film_percent": 41, "width_of_hyperbolic_range_eV": 0.0, "absorption_of_a_small_sphere_in_water_um2_per_um3": {"400 to 700 nm": 27, "700 to 1350 nm": 3.6}, "mean_interband_ε2_from_800_to_2500_nm": 36}, "structure": {"cell": {"a": 5.612, "c": 3.902}, "sites": [["Ca", "1a", 0, 0, 0], ["Pd", "3g", 0.5, 0, 0.5], ["Al", "2c", "1/3", "2/3", 0]], "relaxed_in": "r²SCAN", "starting_structure": "a calculated one from the Open Quantum Materials Database"}, "ground_state": {"method": "r²SCAN", "program": "dft", "energy_above_hull_meV_per_atom": 16, "magnetic_order": "none"}, "notes_on_the_results": {"notes": ["The free electrons' plasma energy is 5.26 eV (2.7 across c and 8.3 along c). The plasmon is given for light polarised along c, where the crystal conducts best. That polarisation's ε₁ first rises through zero at 5.05 eV, but with an ε₂ of 3.4 that is too damped to count as a plasmon. With such a loss a zero counts only if its width is under a fifth of its energy, and this one's width is 1.14 eV. The lowest zero that is sharp, or has little loss, is the plasmon at 10.64 eV.", "Up to 8 eV, the mean ε₂ of the transitions between bands has a local peak of 6.2 at 3.8 eV. For light polarised along c, the ε₂ of the transitions between bands is already over 1 at 0.3 eV, the lowest energy that is looked at, so no onset is given. A clear window, in which it stays under 1 just above the plasmon, is looked for only where the plasmon lies under 5 eV.", "At 633 nm, by axis, ε is −11 + 14i across c and −24 + 7.3i along c. Depending on the polarisation, it reflects 66% across c and 89% along c, a contrast of 23 points.", "Between 0.5 and 5 eV, a small sphere of it in water absorbs with its most prominent peak at 3.23 eV, where its cross-section for each volume is 72 μm² per μm³ and ε is −3.9 + 2.4i for the polarisation that absorbs most. The sphere's plasmon needs ε₁ near −3.5 and a small ε₂.", "From 3.06 eV to 4.86 eV, ε₁ is negative for one polarisation and positive for another, and that is the widest of several such stretches. But to count as hyperbolic it has to be larger in size than ε₂ in both, and no such range is 0.05 eV wide. Within that stretch it comes nearest at 3.40 eV, where ε is 2.0 + 6.1i across c and −2.7 + 2.7i along c.", "The remaining notes are on the crystal's structure and ground state.", "The crystal lies 16 meV per atom above another structure of this formula, one from our own calculations in space group Imma."]}, "run_times": {"this_property": ["r²SCAN single point with independent-particle optics (6 atoms, 704 k-points, 52 empty bands, k·p interpolation between the k-points): 18 min on 4 vCPUs (AMD EPYC)."]}}